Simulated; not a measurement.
{"formula": "ZnGa2Te3S", "space_group": "P1", "property": "second-order optical susceptibility", "method": {"name": "r²SCAN perturbation theory to third order, for the electrons at low frequency with the ions held, on the structure from r²SCAN+rVV10", "program": "The DFT code, with our own scripts for the figures over directions", "known_error": "In our tests on CdTe, ZnGeP₂, GaAs and ZnO, whose gaps in r²SCAN are under 1.5 eV, the largest entries were 1.2, 1.2, 1.35 and 3.2 times those measured with infrared light (ZnO's by Zu et al., arXiv:2304.14532), and a smaller entry was far rougher."}, "notes": ["The response has local fields but no excitons, and keeps r²SCAN's own gap, which is about 1.5 eV on its k-mesh, though a mesh can miss the band edges.", "d is half of χ⁽²⁾, in Voigt's notation with x along a and y in the plane of a and b. Symmetry, and Kleinman's at low frequency, gives the entries that aren't listed, and all change sign in the inverted crystal.", "A powder's d is Kurtz and Perry's root mean square over orientations, which ignores phase matching. The largest d is a size, without its sign.", "The values leave out spin–orbit coupling.", "The remaining notes are on the crystal's structure and ground state.", "The gap in r²SCAN+rVV10 is typically 20 to 30% too narrow, by our tests.", "With spin–orbit coupling a gap in r²SCAN+rVV10 is usually too narrow, so it needn't be nearer the real one than the gap without."], "structure": {"cell": {"a": 5.817, "b": 5.843, "c": 6.986, "alpha": 114.53, "beta": 113.03, "gamma": 91.38}, "sites": [["Zn", "1a", 0, 0, 0], ["Ga", "1a", 0.5345, 0.5364, 0.0028], ["Ga", "1a", 0.7601, 0.3014, 0.5267], ["Te", "1a", 0.147, 0.1331, 0.7376], ["Te", "1a", 0.3871, 0.8898, 0.2806], ["Te", "1a", 0.9236, 0.4291, 0.2779], ["S", "1a", 0.6452, 0.6459, 0.7617]], "relaxed_in": "r²SCAN+rVV10", "starting_structure": "a calculated one from the Open Quantum Materials Database"}, "values": {"powder_d_pm_per_V": 64.3, "largest_d_with_pump_and_harmonic_polarised_alike_pm_per_V": 102, "light_polarised_for_that_d": "at θ = 52° from z and φ = 50° from x", "d_pm_per_V": {"d14": -72.7, "d13": -15.2, "d32": -14.9, "d16": 13.0, "d11": -11.7, "d22": -8.04, "d31": 6.91, "d12": -6.37, "d23": -6.06, "d33": 0.97}, "refractive_indices_for_light_polarised": {"at θ = 54° from z and φ = −52° from x": 2.803, "at θ = 80° from z and φ = 46° from x": 2.897, "at θ = 38° from z and φ = 149° from x": 2.947}, "miller_ratio_pm_per_V": 0.165}, "ground_state": {"method": "r²SCAN+rVV10", "program": "dft", "energy_above_hull_meV_per_atom": 29, "magnetic_order": "none"}, "notes_on_the_results": {"notes": ["Miller's ratio is the powder's d over the cube of the mean linear susceptibility. The run bounds its own numerical error at 0.07 pm/V in an entry of d."]}, "run_times": {"this_property": ["r²SCAN DFPT Raman tensors and χ⁽²⁾ with their ground state (7 atoms, 4×4×4 k-mesh, 448-point k-mesh for the density and further k-points of its own for the field's response): 20 min on 16 vCPUs (Intel Xeon)."]}}